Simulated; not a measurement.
{"formula": "As2O3", "space_group": "P2_1", "property": "Raman spectrum", "method": {"name": "harmonic modes at Γ, from force constants by displacements in r²SCAN+rVV10, and Born charges and Raman tensors by perturbation theory in r²SCAN, with Placzek's formula for a powder's areas at 532 nm and 300 K, off resonance", "program": "The DFT code, with our own scripts for the modes, their symmetries and their areas", "known_error": "In our tests on 40 insulators, half of 110 measured Raman lines were met within 1.4%, and nine in ten within 7%; the line of largest area was the one that is measured strongest in 8 of 10 crystals (whose spectra we took from memory), and no efficiency was set against a measured one."}, "notes": ["Strongest means of largest area. Widths aren't calculated, and a narrow line may stand taller.", "Only a few kinds of bond are examined in naming a mode's motion, so it may also stretch others.", "Stability away from Γ wasn't calculated.", "The remaining notes are on the crystal's structure and ground state.", "The gap in r²SCAN+rVV10 is typically 20 to 30% too narrow, by our tests."], "caution": "Some of these results are doubtful; see the notes after them.", "structure": {"cell": {"a": 8.213, "b": 4.505, "c": 8.839, "beta": 102.72}, "sites": [["As", "2a", 0.0805, -0.0198, 0.1238], ["As", "2a", 0.1321, 0.4247, 0.5623], ["As", "2a", 0.368, 1.116, 0.9393], ["As", "2a", 0.4197, 0.5, 0.376], ["O", "2a", 0.0462, 0.7974, 0.9373], ["O", "2a", 0.0733, 0.8062, 0.5356], ["O", "2a", 0.2182, 0.3738, 0.3923], ["O", "2a", 0.2785, 0.1236, 0.1088], ["O", "2a", 0.4601, 0.6737, 0.5658], ["O", "2a", 0.4296, 0.4973, 0.9553]], "relaxed_in": "r²SCAN+rVV10", "starting_structure": "a calculated one from the Materials Project"}, "values": {"lines_allowed_by_symmetry": 57, "strongest_line_cm-1": 478, "strongest_line_percent_of_area": 19, "strongest_line_efficiency_1e-9_per_cm_per_sr": 210, "total_efficiency_1e-9_per_cm_per_sr": 1100, "lines": [{"frequency_cm-1": 32, "symmetry": "A", "area_percent_of_strongest": null, "kinetic_energy_and_motion": "As 64%, O 36%"}, {"frequency_cm-1": 40, "symmetry": "B", "area_percent_of_strongest": null, "kinetic_energy_and_motion": "As 75%, O 25%"}, {"frequency_cm-1": 41, "symmetry": "A", "area_percent_of_strongest": null, "kinetic_energy_and_motion": "As 65%, O 35%"}, {"frequency_cm-1": 49, "symmetry": "A", "area_percent_of_strongest": null, "kinetic_energy_and_motion": "As 64%, O 36%"}, {"frequency_cm-1": 51, "symmetry": "B", "area_percent_of_strongest": 5, "kinetic_energy_and_motion": "As 75%, O 25%"}, {"frequency_cm-1": 61, "symmetry": "B", "area_percent_of_strongest": 6, "kinetic_energy_and_motion": "As 78%, O 22%"}, {"frequency_cm-1": 67, "symmetry": "B", "area_percent_of_strongest": 7, "kinetic_energy_and_motion": "As 69%, O 31%"}, {"frequency_cm-1": 70, "symmetry": "A", "area_percent_of_strongest": 5, "kinetic_energy_and_motion": "O 81%, As 19%"}, {"frequency_cm-1": 78, "symmetry": "A", "area_percent_of_strongest": 5, "kinetic_energy_and_motion": "As 60%, O 40%"}, {"frequency_cm-1": 112, "symmetry": "B", "area_percent_of_strongest": 2, "kinetic_energy_and_motion": "O 66%, As 34%"}, {"frequency_cm-1": 112, "symmetry": "A", "area_percent_of_strongest": 4, "kinetic_energy_and_motion": "As 73%, O 27%"}, {"frequency_cm-1": 134, "symmetry": "A", "area_percent_of_strongest": 15, "kinetic_energy_and_motion": "O 63%, As 37%"}, {"frequency_cm-1": 140, "symmetry": "B", "area_percent_of_strongest": "<1", "kinetic_energy_and_motion": "O 55%, As 45%"}, {"frequency_cm-1": 184, "symmetry": "A", "area_percent_of_strongest": 13, "kinetic_energy_and_motion": "As 61%, O 39%"}, {"frequency_cm-1": 196, "symmetry": "A", "area_percent_of_strongest": 4, "kinetic_energy_and_motion": "As 63%, O 37%"}, {"frequency_cm-1": 201, "symmetry": "B", "area_percent_of_strongest": "<1", "kinetic_energy_and_motion": "O 51%, As 49%"}, {"frequency_cm-1": 208, "symmetry": "B", "area_percent_of_strongest": "<1", "kinetic_energy_and_motion": "As 52%, O 48%"}, {"frequency_cm-1": 212, "symmetry": "A", "area_percent_of_strongest": 13, "kinetic_energy_and_motion": "O 51%, As 49%"}, {"frequency_cm-1": 214, "symmetry": "A", "area_percent_of_strongest": 21, "kinetic_energy_and_motion": "As 69%, O 31%"}, {"frequency_cm-1": 239, "symmetry": "A", "area_percent_of_strongest": 11, "kinetic_energy_and_motion": "As 72%, O 28%"}, {"frequency_cm-1": 245, "symmetry": "A", "area_percent_of_strongest": 16, "kinetic_energy_and_motion": "As 74%, O 26%"}, {"frequency_cm-1": 251, "symmetry": "B", "area_percent_of_strongest": 2, "kinetic_energy_and_motion": "As 70%, O 30%"}, {"frequency_cm-1": 265, "symmetry": "B", "area_percent_of_strongest": 4, "kinetic_energy_and_motion": "O 62%, As 38%"}, {"frequency_cm-1": 270, "symmetry": "A", "area_percent_of_strongest": 12, "kinetic_energy_and_motion": "O 67%, As 33%"}, {"frequency_cm-1": 275, "symmetry": "B", "area_percent_of_strongest": "<1", "kinetic_energy_and_motion": "As 79%, O 21%"}, {"frequency_cm-1": 280, "symmetry": "B", "area_percent_of_strongest": 9, "kinetic_energy_and_motion": "As 82%, O 18%"}, {"frequency_cm-1": 281, "symmetry": "A", "area_percent_of_strongest": 12, "kinetic_energy_and_motion": "As 55%, O 45%"}, {"frequency_cm-1": 297, "symmetry": "B", "area_percent_of_strongest": 2, "kinetic_energy_and_motion": "As 58%, O 42%"}, {"frequency_cm-1": 321, "symmetry": "A", "area_percent_of_strongest": 12, "kinetic_energy_and_motion": "O 71%, As 29%"}, {"frequency_cm-1": 325, "symmetry": "B", "area_percent_of_strongest": "<1", "kinetic_energy_and_motion": "O 76%, As 24%"}, {"frequency_cm-1": 327, "symmetry": "A", "area_percent_of_strongest": "<1", "kinetic_energy_and_motion": "O 74%, As 26%"}, {"frequency_cm-1": 339, "symmetry": "B", "area_percent_of_strongest": "<1", "kinetic_energy_and_motion": "O 84%, As 16%"}, {"frequency_cm-1": 349, "symmetry": "B", "area_percent_of_strongest": "<1", "kinetic_energy_and_motion": "O 75%, As 25%"}, {"frequency_cm-1": 457, "symmetry": "A", "area_percent_of_strongest": 77, "kinetic_energy_and_motion": "O 73%, As 27%; stretches As–O"}, {"frequency_cm-1": 460, "symmetry": "A", "area_percent_of_strongest": 20, "kinetic_energy_and_motion": "O 72%, As 28%; stretches As–O"}, {"frequency_cm-1": 477, "symmetry": "A", "area_percent_of_strongest": 16, "kinetic_energy_and_motion": "O 71%, As 29%; stretches As–O"}, {"frequency_cm-1": 478, "symmetry": "A", "area_percent_of_strongest": 100, "kinetic_energy_and_motion": "O 71%, As 29%; stretches As–O"}, {"frequency_cm-1": 489, "symmetry": "B", "area_percent_of_strongest": 19, "kinetic_energy_and_motion": "O 72%, As 28%; stretches As–O"}, {"frequency_cm-1": 497, "symmetry": "B", "area_percent_of_strongest": 2, "kinetic_energy_and_motion": "O 74%, As 26%; stretches As–O"}, {"frequency_cm-1": 505, "symmetry": "A", "area_percent_of_strongest": 5, "kinetic_energy_and_motion": "O 76%, As 24%; stretches As–O"}, {"frequency_cm-1": 516, "symmetry": "A", "area_percent_of_strongest": 54, "kinetic_energy_and_motion": "O 77%, As 23%; stretches As–O"}, {"frequency_cm-1": 532, "symmetry": "B", "area_percent_of_strongest": "<1", "kinetic_energy_and_motion": "O 79%, As 21%; stretches As–O"}, {"frequency_cm-1": 562, "symmetry": "B", "area_percent_of_strongest": "<1", "kinetic_energy_and_motion": "O 85%, As 15%; stretches As–O"}, {"frequency_cm-1": 567, "symmetry": "B", "area_percent_of_strongest": 1, "kinetic_energy_and_motion": "O 82%, As 18%; stretches As–O"}, {"frequency_cm-1": 585, "symmetry": "B", "area_percent_of_strongest": 2, "kinetic_energy_and_motion": "O 84%, As 16%; stretches As–O"}, {"frequency_cm-1": 612, "symmetry": "B", "area_percent_of_strongest": "<1", "kinetic_energy_and_motion": "O 89%; stretches As–O"}, {"frequency_cm-1": 622, "symmetry": "A", "area_percent_of_strongest": 6, "kinetic_energy_and_motion": "O 91%; stretches As–O"}, {"frequency_cm-1": 625, "symmetry": "B", "area_percent_of_strongest": "<1", "kinetic_energy_and_motion": "O 90%; stretches As–O"}, {"frequency_cm-1": 626, "symmetry": "A", "area_percent_of_strongest": 3, "kinetic_energy_and_motion": "O 92%; stretches As–O"}, {"frequency_cm-1": 629, "symmetry": "A", "area_percent_of_strongest": 1, "kinetic_energy_and_motion": "O 91%; stretches As–O"}, {"frequency_cm-1": 632, "symmetry": "A", "area_percent_of_strongest": 2, "kinetic_energy_and_motion": "O 93%; stretches As–O"}, {"frequency_cm-1": 740, "symmetry": "A", "area_percent_of_strongest": 13, "kinetic_energy_and_motion": "O 91%; stretches As–O"}, {"frequency_cm-1": 762, "symmetry": "A", "area_percent_of_strongest": 1, "kinetic_energy_and_motion": "O 90%; stretches As–O"}, {"frequency_cm-1": 778, "symmetry": "B", "area_percent_of_strongest": 4, "kinetic_energy_and_motion": "O 92%; stretches As–O"}, {"frequency_cm-1": 800, "symmetry": "B", "area_percent_of_strongest": 2, "kinetic_energy_and_motion": "O 90%; stretches As–O"}, {"frequency_cm-1": 805, "symmetry": "B", "area_percent_of_strongest": "<1", "kinetic_energy_and_motion": "O 92%; stretches As–O"}, {"frequency_cm-1": 836, "symmetry": "B", "area_percent_of_strongest": 4, "kinetic_energy_and_motion": "O 90%; stretches As–O"}], "optical_modes_by_where_symmetry_allows_them": {"Raman and infrared": "29A + 28B"}, "mean_electronic_permittivity": 3.71}, "ground_state": {"method": "r²SCAN+rVV10", "program": "dft", "energy_above_hull_meV_per_atom": 11, "magnetic_order": "none"}, "notes_on_the_results": {"notes": ["Its lines under 50 cm⁻¹ aren't counted among the strongest, in the shares or in the efficiencies. They lie close to the laser's own line, and their areas go nearly as the inverse square of an unsure frequency. As calculated, and in percent of the strongest line above 50 cm⁻¹, those areas are 25 at 32, 3 at 40, 9 at 41 and 12 at 49 cm⁻¹.", "The line at 457 cm⁻¹ is 77% as strong as the strongest, so the calculation's error could make them change places.", "In the vibration at 478 cm⁻¹, with the largest move of an atom taken as 0.1 Å, the first-order changes of length include −0.01 to +0.08 Å for As–O (1.78 to 1.81 Å long, and changing most at 1.79).", "For the three strongest lines above 50 cm⁻¹, the sites with at least 15% of the kinetic energy are: O6 (35%), O2 (21%) and As3 (16%) in the A line at 478 cm⁻¹; O5 (57%) and As4 (20%) in the A line at 457 cm⁻¹; O4 (28%) and O3 (26%) in the A line at 516 cm⁻¹. An element's sites are numbered in the structure's order.", "Polar modes are given at their transverse frequencies, with only the Raman area that is scattered within about 15 cm⁻¹ of those. Their longitudinal and oblique waves scatter at other frequencies, up to 845 cm⁻¹, and are left out of the lines, the total and the shares.", "The remaining notes are on the crystal's structure and ground state.", "The crystal's relaxation moved far from the starting structure.", "The crystal lies 11 meV per atom above another structure of this formula, a measured one (COD 9009693) in space group P2_1/c."]}, "run_times": {"this_property": ["r²SCAN+rVV10 finite-difference Γ-point phonons with their ground state (20 atoms, 32 k-points): 2.4 min on 16 vCPUs (AMD EPYC).", "r²SCAN DFPT permittivity and Born charges with their ground state (20 atoms, 32 k-points, further k-points of its own for the field's response): 34 s on 4 vCPUs (Intel Xeon 6975P-C).", "r²SCAN DFPT Raman tensors and χ⁽²⁾ with their ground state (20 atoms, 16 k-points, 45-point k-mesh for the density and further k-points of its own for the field's response): 2.2 min on 16 vCPUs (AMD EPYC).", "Together these used 75 vCPU-minutes."]}}